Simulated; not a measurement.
{"material": "amorphous Nb₀.₅Zr₀.₅O₁.₃₇N₀.₅₉ on monolayer WSe₂", "family": "amorphous insulators on monolayer channels", "design": {"channel": "WSe2", "host": "Nb", "guest": "Zr", "share": 0.5, "nitrogen": 0.3}, "what": "one cell of amorphous Nb₀.₅Zr₀.₅O₁.₃₇N₀.₅₉", "formula": "Nb17Zr17N19O48", "method": "Quenched from the melt with the learned potential PET-MAD, which also gave the vibrations, and relaxed with its cell in r²SCAN (our DFT code). The gap with vibrations is from one snapshot, so its difference from the gap at rest is noisy. A gap is at Γ. It passes over one filled level for every 20 anions, and up to as many empty ones that are spread over fewer than ten atoms. The optical permittivity is from r²SCAN in VASP.", "check_against_measurements": {"summary": "This method failed its check, against 20 barriers for holes by photoemission on MoS₂ and WS₂ of one or more layers. A change of insulator was 1.31 eV off (root mean square), where 0.5 was allowed and predicting no change gives 1.28. The values were 1.0 eV off, and the worst, one each of TiO₂ and ZnO, 2.5 eV. Three changes of channel on silica were 0.95 eV off, against 0.57. Six conduction edges by internal photoemission were from 0.4 eV too low to 1.4 eV too high. These figures are from before hydrogen was tethered to the anions in the melt. The channel's gap, which the barrier for electrons subtracts, is unchecked, as are the density, the permittivity and the bonds.", "properties": {}}, "caveats": ["By our own rule, a cell is partly crystallised if its cations' strongest Bragg peak is over half a perfect crystal's. Glassy ones have 0.15 to 0.4 of it, and some lie between.", "The hybrid's gaps of these glasses can miss those of real films by about 2 eV either way. Silica's is 9.9 eV against a measured 8.9 (Afanas'ev and Stesmans, 2000)."], "quench_ps": 14.4, "partly_crystallised": false, "gap_ev": {"r2scan": 2.671, "hse06": 3.487, "dielectric_dependent_pbe0": 3.692, "dielectric_dependent_pbe0_with_vibrations": 3.245}, "cations": {"Nb": {"anions_around": 5.529, "median_bond_angstrom": 1.991}, "Zr": {"anions_around": 6.471, "median_bond_angstrom": 2.17}}, "largest_force_left_ev_angstrom": 0.037, "structure_from_learned_potential": {"lattice_angstrom": [[11.216, 0.0, 0.0], [0.0, 11.216, 0.0], [0.0, 0.0, 11.216]], "sites_fractional": [["Nb", 0.8944, 0.5137, 0.5162], ["Nb", 0.6429, 0.6145, 0.777], ["O", 0.2671, 0.5632, 0.1668], ["O", 0.8854, 0.3324, 0.6209], ["Zr", 0.3237, 0.2617, 0.6262], ["N", 0.5674, 0.4911, 0.8666], ["O", 0.3932, 0.6958, 0.8653], ["Zr", 0.0447, 0.273, 0.5249], ["O", 0.4905, 0.8958, 0.4843], ["O", 0.1914, 0.8719, 0.2011], ["Nb", 0.4042, 0.4633, 0.243], ["N", 0.2887, 0.0883, 0.2025], ["O", 0.0828, 0.1808, 0.3524], ["Zr", 0.6822, 0.2155, 0.9661], ["Zr", 0.0424, 0.8242, 0.0957], ["Nb", 0.3594, 0.6708, 0.0367], ["O", 0.3398, 0.4334, 0.7067], ["O", 0.6611, 0.3569, 0.0867], ["O", 0.798, 0.9796, 0.3477], ["N", 0.5579, 0.3869, 0.3086], ["Nb", 0.0412, 0.9877, 0.6363], ["O", 0.0313, 0.4681, 0.8839], ["O", 0.0601, 0.4368, 0.1609], ["O", 0.4131, 0.0871, 0.675], ["N", 0.9345, 0.125, 0.1293], ["O", 0.4943, 0.3469, 0.562], ["O", 0.6961, 0.742, 0.3978], ["N", 0.8203, 0.8109, 0.814], ["Nb", 0.2613, 0.1612, 0.3562], ["O", 0.405, 0.3472, 0.0519], ["Zr", 0.6161, 0.786, 0.5444], ["Zr", 0.7556, 0.9766, 0.7741], ["N", 0.4965, 0.5637, 0.124], ["Zr", 0.2908, 0.947, 0.0668], ["Zr", 0.0828, 0.5575, 0.309], ["O", 0.3142, 0.2347, 0.8154], ["O", 0.2256, 0.297, 0.48], ["O", 0.9366, 0.1112, 0.5331], ["N", 0.7555, 0.9148, 0.5711], ["Zr", 0.8072, 0.0108, 0.1718], ["Zr", 0.4122, 0.386, 0.8727], ["O", 0.7825, 0.5856, 0.073], ["N", 0.2042, 0.7427, 0.0027], ["O", 0.3711, 0.1071, 0.0038], ["Zr", 0.0056, 0.2709, 0.2147], ["O", 0.6684, 0.1369, 0.1493], ["N", 0.8013, 0.5655, 0.7954], ["N", 0.5383, 0.2392, 0.8644], ["O", 0.1809, 0.6923, 0.3886], ["O", 0.1364, 0.3207, 0.6735], ["Nb", 0.4433, 0.1033, 0.8439], ["O", 0.6816, 0.1804, 0.4011], ["Nb", 0.2863, 0.2328, 0.1023], ["Zr", 0.2338, 0.7986, 0.8081], ["O", 0.0394, 0.658, 0.1664], ["N", 0.0072, 0.4177, 0.4165], ["Zr", 0.8601, 0.8096, 0.4216], ["O", 0.7126, 0.1239, 0.6594], ["N", 0.0243, 0.8728, 0.5098], ["Nb", 0.1356, 0.8508, 0.3709], ["O", 0.0721, 0.8598, 0.7517], ["O", 0.9368, 0.6331, 0.3848], ["N", 0.8514, 0.8603, 0.0735], ["O", 0.7308, 0.4614, 0.4828], ["O", 0.5804, 0.7934, 0.7332], ["O", 0.4156, 0.539, 0.3928], ["O", 0.9347, 0.0359, 0.7634], ["Nb", 0.9009, 0.3894, 0.7825], ["Zr", 0.1678, 0.4786, 0.7537], ["Nb", 0.5587, 0.4642, 0.4768], ["O", 0.2572, 0.4969, 0.9259], ["O", 0.9837, 0.69, 0.9451], ["N", 0.6312, 0.7037, 0.9435], ["O", 0.8032, 0.0822, 0.9352], ["O", 0.9845, 0.8588, 0.2781], ["N", 0.2968, 0.3176, 0.2559], ["N", 0.9898, 0.5207, 0.6608], ["O", 0.7704, 0.3368, 0.872], ["O", 0.3875, 0.1451, 0.4698], ["N", 0.245, 0.9769, 0.4142], ["Nb", 0.7696, 0.0777, 0.513], ["Nb", 0.5193, 0.8352, 0.8994], ["Nb", 0.3583, 0.975, 0.543], ["Zr", 0.9537, 0.6935, 0.7318], ["N", 0.5876, 0.9934, 0.8797], ["O", 0.5814, 0.6028, 0.5986], ["O", 0.8346, 0.322, 0.2585], ["O", 0.1709, 0.0883, 0.6192], ["N", 0.4351, 0.8206, 0.0659], ["O", 0.8514, 0.6894, 0.5789], ["Nb", 0.6784, 0.2747, 0.2605], ["Nb", 0.8128, 0.7342, 0.9676], ["O", 0.1549, 0.6545, 0.7382], ["Nb", 0.6336, 0.5229, 0.0324], ["O", 0.9823, 0.2538, 0.8498], ["Zr", 0.9906, 0.1109, 0.9485], ["Zr", 0.1049, 0.555, 0.0249], ["O", 0.3535, 0.9287, 0.8734], ["O", 0.3019, 0.8586, 0.6462], ["O", 0.115, 0.9726, 0.99], ["O", 0.1252, 0.2338, 0.0556]]}, "structure_after_r2scan": {"lattice_angstrom": [[11.286, -0.03, -0.149], [-0.03, 11.281, 0.087], [-0.149, 0.087, 11.069]], "sites_fractional": [["Nb", 0.8928, 0.5099, 0.5133], ["Nb", 0.6482, 0.6159, 0.7736], ["O", 0.2677, 0.5609, 0.1657], ["O", 0.8871, 0.3357, 0.6173], ["Zr", 0.3229, 0.266, 0.6308], ["N", 0.5724, 0.494, 0.8682], ["O", 0.3944, 0.7011, 0.8624], ["Zr", 0.0439, 0.269, 0.5298], ["O", 0.4956, 0.8997, 0.4842], ["O", 0.1974, 0.8669, 0.2065], ["Nb", 0.4049, 0.4546, 0.2347], ["N", 0.2786, 0.0868, 0.2046], ["O", 0.0791, 0.1806, 0.3543], ["Zr", 0.6908, 0.225, 0.9651], ["Zr", 0.0467, 0.8246, 0.0965], ["Nb", 0.36, 0.6694, 0.0371], ["O", 0.3417, 0.4363, 0.7111], ["O", 0.6637, 0.3609, 0.0896], ["O", 0.7996, 0.978, 0.3394], ["N", 0.5552, 0.3811, 0.3078], ["Nb", 0.0311, 0.9897, 0.6344], ["O", 0.0389, 0.4643, 0.8851], ["O", 0.0584, 0.4377, 0.1633], ["O", 0.4012, 0.0912, 0.6818], ["N", 0.9287, 0.13, 0.1237], ["O", 0.4922, 0.3475, 0.5673], ["O", 0.6944, 0.7457, 0.3867], ["N", 0.82, 0.8066, 0.8102], ["Nb", 0.2576, 0.1613, 0.3587], ["O", 0.4029, 0.3486, 0.0607], ["Zr", 0.6198, 0.7832, 0.537], ["Zr", 0.7492, 0.9727, 0.7726], ["N", 0.4963, 0.5624, 0.1198], ["Zr", 0.2948, 0.9441, 0.0705], ["Zr", 0.0841, 0.5568, 0.3138], ["O", 0.3152, 0.2386, 0.8271], ["O", 0.2236, 0.2952, 0.4817], ["O", 0.9274, 0.113, 0.532], ["N", 0.7586, 0.9091, 0.5661], ["Zr", 0.8035, 0.0129, 0.1613], ["Zr", 0.4168, 0.3875, 0.8786], ["O", 0.7893, 0.5848, 0.0748], ["N", 0.208, 0.747, 0.0036], ["O", 0.3814, 0.1049, 0.0165], ["Zr", 0.004, 0.2712, 0.2137], ["O", 0.6665, 0.1392, 0.1438], ["N", 0.8043, 0.5666, 0.7908], ["N", 0.5403, 0.2399, 0.8681], ["O", 0.1818, 0.6893, 0.3985], ["O", 0.1385, 0.329, 0.6754], ["Nb", 0.4436, 0.1025, 0.8526], ["O", 0.6685, 0.1691, 0.3955], ["Nb", 0.2817, 0.2279, 0.1014], ["Zr", 0.2323, 0.8048, 0.8064], ["O", 0.0452, 0.6581, 0.1665], ["N", 0.0081, 0.418, 0.4197], ["Zr", 0.8611, 0.8064, 0.4137], ["O", 0.7044, 0.1138, 0.653], ["N", 0.023, 0.8721, 0.5102], ["Nb", 0.1385, 0.8475, 0.3758], ["O", 0.0705, 0.8649, 0.7545], ["O", 0.9372, 0.6311, 0.3813], ["N", 0.8565, 0.862, 0.0696], ["O", 0.7292, 0.4604, 0.478], ["O", 0.5845, 0.7939, 0.7299], ["O", 0.4184, 0.5329, 0.3879], ["O", 0.9265, 0.0319, 0.7644], ["Nb", 0.9084, 0.3911, 0.782], ["Zr", 0.1718, 0.4867, 0.7535], ["Nb", 0.5561, 0.4614, 0.4755], ["O", 0.2629, 0.5057, 0.9272], ["O", 0.9863, 0.6877, 0.944], ["N", 0.6362, 0.7047, 0.9458], ["O", 0.7966, 0.0802, 0.9339], ["O", 0.99, 0.8573, 0.2773], ["N", 0.2905, 0.3133, 0.2548], ["N", 0.9889, 0.5239, 0.6621], ["O", 0.7798, 0.3476, 0.8777], ["O", 0.387, 0.1475, 0.472], ["N", 0.2432, 0.9777, 0.4216], ["Nb", 0.764, 0.0711, 0.506], ["Nb", 0.519, 0.8295, 0.8998], ["Nb", 0.3662, 0.9776, 0.5446], ["Zr", 0.9523, 0.6966, 0.727], ["N", 0.5811, 0.9887, 0.875], ["O", 0.5852, 0.6018, 0.5954], ["O", 0.8351, 0.3119, 0.2675], ["O", 0.1525, 0.0983, 0.6217], ["N", 0.4402, 0.8164, 0.0674], ["O", 0.8473, 0.6871, 0.5722], ["Nb", 0.6772, 0.2722, 0.2597], ["Nb", 0.8176, 0.7335, 0.968], ["O", 0.1542, 0.6608, 0.7339], ["Nb", 0.6373, 0.5277, 0.0345], ["O", 0.9813, 0.2493, 0.8419], ["Zr", 0.9881, 0.1078, 0.9461], ["Zr", 0.1089, 0.5554, 0.028], ["O", 0.3457, 0.9348, 0.8784], ["O", 0.3065, 0.8627, 0.6482], ["O", 0.1152, 0.9753, 0.9955], ["O", 0.1208, 0.2343, 0.0527]]}, "run_times": ["r²SCAN and HSE06 on the channel in our DFT code, 2 runs (3 to 12 atoms): 24 to 45 s each on 16 vCPUs (AMD EPYC, Intel Xeon).", "melt, quench and vibrations of the glass with PET-MAD, 6 runs (101 atoms): 1,471 to 3,587 s each on 4 vCPUs (AMD EPYC).", "r²SCAN relaxation of the glass in our DFT code, 6 runs (101 atoms): 143 to 1,300 s each on 16 vCPUs (AMD EPYC, Intel Xeon).", "levels of the glass in our DFT code, once with HSE06 and twice with dielectric-dependent PBE0, 6 runs (101 atoms): 214 to 503 s each on 16 vCPUs (AMD EPYC, Intel Xeon).", "melt and quench of the film with PET-MAD, 16 runs (130 atoms): 1,926 to 2,687 s each on 4 vCPUs (AMD EPYC).", "relaxation of the sheet on the film with PET-MAD and D3, 16 runs (166 atoms): 415 to 777 s each on 4 vCPUs (AMD EPYC).", "r²SCAN+rVV10 relaxation of the stack in our DFT code, 16 runs (166 atoms): 71 to 178 s each on 16 vCPUs (AMD EPYC, Intel Xeon)."]}